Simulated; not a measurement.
{"formula": "Ti5Ta2Co2Zn", "space_group": "P4/mbm", "property": "electric field gradients and quadrupole couplings", "method": {"name": "r²SCAN", "program": "dft", "known_error": "In our tests on 74 crystals, 83 quadrupole couplings of various elements lay typically 10% from the measured ones, and within 25% four times in five, though small ones can be far off."}, "notes": ["The gradients are for atoms at rest. Vzz is the tensor's principal value of largest size. A coupling is the size of eQVzz/h, for the isotope's tabulated quadrupole moment Q (Stone, IAEA, INDC(NDS)-0833, 2021). A site's number counts its element's sites in the structure's order.", "Spin–orbit coupling is left out, which can move the gradients at and beside Ta. In our tests it moved some heavy elements' by next to nothing, and Bi's in Bi₂Se₃ by over half.", "The remaining notes are on the crystal's structure and ground state.", "r²SCAN puts the magnetic metals Cr, Fe and Co too low in energy beside many of their compounds, so one that has been made can seem unstable, most of all where that element is among its competing phases."], "caution": "Some of these results are doubtful; see the notes after them.", "values": {"sites": {"Ti1": {"Vzz_1e21_V_per_m2": 1.03, "asymmetry": 0.76, "isotope": "49Ti", "quadrupole_coupling_size_MHz": 6.13, "highest_NQR_line_MHz": 1.23}, "Ti2": {"Vzz_1e21_V_per_m2": 1.31, "asymmetry": 0.2, "isotope": "49Ti", "quadrupole_coupling_size_MHz": 7.8, "highest_NQR_line_MHz": 1.66}, "Ta": {"Vzz_1e21_V_per_m2": 6.48, "asymmetry": 0.21, "isotope": "181Ta", "quadrupole_coupling_size_MHz": 497, "highest_NQR_line_MHz": 106}, "Co": {"Vzz_1e21_V_per_m2": 9.04, "asymmetry": 0.25, "Vzz_axis": "along c", "isotope": "59Co", "quadrupole_coupling_size_MHz": 91.8, "highest_NQR_line_MHz": 19.6}, "Zn": {"Vzz_1e21_V_per_m2": -1.42, "asymmetry": 0.0, "isotope": "67Zn", "quadrupole_coupling_size_MHz": 4.19, "highest_NQR_line_MHz": 1.26}}}, "structure": {"cell": {"a": 10.165, "c": 3.024}, "sites": [["Ti", "2c", 0, 0.5, 0.5], ["Ti", "8j", 0.063, 0.2065, 0.5], ["Ta", "4g", 0.175, 0.675, 0], ["Co", "4g", 0.3717, 0.8717, 0], ["Zn", "2a", 0, 0, 0]], "relaxed_in": "r²SCAN", "starting_structure": "a calculated one from the Alexandria database"}, "ground_state": {"method": "r²SCAN", "program": "dft", "energy_above_hull_meV_per_atom": 102, "magnetic_order": "none"}, "notes_on_the_results": {"notes": ["By Löwdin's projections, Co's d orbitals hold 7.91 electrons, and dxy + dx²−y² − (dxz + dyz)/2 − dz² is −0.01, with z along the axis of Vzz. These counts move charge from anions to cations, so they compare only between sites with like neighbours, and to about 0.03 electron. A positive imbalance makes Vzz more positive, but uneven p orbitals, which aren't counted, often outweigh it.", "At Ti1, Ti2, Ta and Zn, a coarser mesh of k-points may change the gradient by up to a quarter, or by 0.04 × 10²¹ V/m² where it is small."]}, "run_times": {"this_property": ["r²SCAN single point with electric field gradients, 2 runs (20 atoms): 23 s (288 k-points) and 36 s (600 k-points) on 16 vCPUs (Intel Xeon).", "r²SCAN single point (20 atoms, 288 k-points): 41 s on 16 vCPUs (Intel Xeon).", "Together these used 27 vCPU-minutes."]}}